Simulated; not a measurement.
{"formula": "SrMgGe", "space_group": "Pnma", "property": "band gap", "method": {"name": "HSE06, without phonons or spin–orbit coupling, but for the values that name the coupling", "program": "dft"}, "notes": ["HSE06's band edges were sought on its k-mesh, at points where the ground state's bands lie at or near their edges, and where its own levels pointed to a narrower gap. So a place that symmetry doesn't fix is usually taken from those bands, and is only rough.", "The change that spin–orbit coupling makes to the gap is from HSE06 made self-consistent with it.", "In our tests on 16 gaps under 4 eV, HSE06 with the coupling was 0.2 eV narrower than measured on average, and it can be 1 eV narrower in an ionic crystal.", "Coordinates of k are in the reciprocal axes of the conventional cell.", "The remaining notes are on the crystal's structure and ground state.", "A real form can lie above another if it is made at high pressure or temperature. DFT can also misrank two forms, as r²SCAN puts rutile above anatase, and hcp Co above bcc."], "caution": "The crystal's structure or ground state is in some doubt; see the notes after the results.", "structure": {"cell": {"a": 7.844, "b": 4.603, "c": 8.565}, "sites": [["Sr", "4c", 0.0151, 0.25, 0.1834], ["Mg", "4c", 0.1413, 0.25, 0.5629], ["Ge", "4c", 0.2804, 0.25, 0.8913]], "relaxed_in": "r²SCAN", "starting_structure": "a calculated one from the Materials Project"}, "values": {"band_gap_eV": 0.4, "gap_type": "indirect, but nearly direct", "valence_top_at": "near k = (0, 0.05, 0)", "conduction_bottom_at": "Γ", "least_direct_gap_eV": 0.41, "least_direct_gap_at": "Γ", "band_gap_with_spin_orbit_eV": 0.35, "gap_type_with_spin_orbit": "direct", "valence_top_with_spin_orbit_at": "Γ", "least_direct_gap_with_spin_orbit_eV": 0.35}, "ground_state": {"method": "r²SCAN", "program": "dft", "energy_above_hull_meV_per_atom": 11, "band_gap_eV": 0.32, "magnetic_order": "none"}, "notes_on_the_results": {"notes": ["At their nearest, the two edges' k-points lie 0.07 Å⁻¹ apart.", "The remaining notes are on the crystal's structure and ground state.", "The crystal lies 11 meV per atom above another structure of this formula, one built by analogy with a form of BaMgGe, in space group P4/nmm."], "on_the_method": {"known_error": "In our tests on 27 semiconductors to which it gave under 1 eV, HSE06 missed the measured gap by 0.2 eV on average."}}, "run_times": {"this_property": ["HSE06 single point with band energies, 2 runs (12 atoms): 68 s (18 k-points, bands at 3 k-points) and 2.7 min (54 k-points, bands at 4 k-points) on 16 vCPUs (Intel Xeon).", "r²SCAN+SOC single point with band energies (12 atoms, 54 k-points, with a search for the band edges): 6.3 min on 16 vCPUs (Intel Xeon).", "HSE06+SOC single point with band energies, 3 runs (12 atoms, 18 k-points): from 7.9 min to 14 min (both of those: bands at 5 k-points) on 16 vCPUs (Intel Xeon), summing to 35 min.", "Together these used 12 vCPU-hours."]}}